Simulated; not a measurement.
{"formula": "C15H12O5", "space_group": "P-1", "property": "relaxed structure and formation energy", "method": {"name": "r²SCAN+rVV10", "program": "dft", "known_error": "On molecular and organic crystals with hydrogen in our tests, none with a Hubbard U, it put 14 formation energies 0.1 eV per atom below their measured enthalpies, and made volumes 5% too small, on average. Its competing phases and elements may have used any of our builds. Put on one zero, their energies agreed within 0.13 meV per atom in nine of ten, but about one magnetic run in fifty ended in another state."}, "notes": ["The hull is built from a list of measured and predicted phases of these elements, in the same method. Most of those were relaxed by a learned potential and then loosely by DFT, which in a few left the potential's cell as it was.", "The formation energy leaves out zero-point energy, which matters with so much hydrogen.", "The cohesive energy is relative to free atoms, and not to free molecules.", "An organic compound can lie far above the hull and still keep, since its bonds change only over high barriers.", "The groups are judged by their atoms' distances, and leave out bonds to metals.", "A label such as C1 counts that element's sites, in the structure's order.", "The formation energy is relative to graphite, H₂ molecules and O₂ molecules.", "Our list of phases has no other structure of this formula, so none was compared.", "In a crystal of molecules, the gap in r²SCAN+rVV10 was typically 35 to 45% narrower than by G₀W₀ in our tests."], "structure": {"cell": {"a": 7.255, "b": 7.755, "c": 11.505, "alpha": 95.25, "beta": 95.29, "gamma": 115.59}, "sites": [["C", "2i", -0.0011, 0.2258, 0.4703], ["C", "2i", 0.1876, 0.147, 0.1271], ["C", "2i", 0.1876, 0.1475, 0.2478], ["C", "2i", 0.1989, 0.3115, 0.3186], ["C", "2i", 0.2104, 0.3107, 0.0791], ["C", "2i", 0.216, 0.4727, 0.2688], ["C", "2i", 0.2279, 0.4799, 0.1467], ["C", "2i", 0.2513, 0.4514, 0.9048], ["C", "2i", 0.2625, 0.4266, 0.7848], ["C", "2i", 0.2604, 0.6479, 0.0902], ["C", "2i", 0.2743, 0.6266, 0.9641], ["C", "2i", 0.2978, 0.5797, 0.7228], ["C", "2i", 0.3102, 0.7797, 0.8991], ["C", "2i", 0.3218, 0.7568, 0.7802], ["C", "2i", 0.4181, 0.7518, 0.4035], ["H", "2i", 0.0167, 0.2225, 0.5647], ["H", "2i", 0.0821, 0.6877, 0.5498], ["H", "2i", 0.088, 0.922, 0.5762], ["H", "2i", 0.18, 0.023, 0.0719], ["H", "2i", 0.2016, 0.9056, 0.2466], ["H", "2i", 0.2431, 0.2877, 0.7429], ["H", "2i", 0.3081, 0.5614, 0.6294], ["H", "2i", 0.3305, 0.9166, 0.9447], ["H", "2i", 0.3534, 0.8775, 0.7318], ["H", "2i", 0.3946, 0.8503, 0.4673], ["H", "2i", 0.4818, 0.1654, 0.6572], ["H", "2i", 0.4888, 0.6729, 0.4492], ["O", "2i", 0.1806, -0.0001, 0.3017], ["O", "2i", 0.202, 0.3135, 0.4377], ["O", "2i", 0.2178, 0.2965, 0.961], ["O", "2i", 0.2182, 0.6238, 0.3403], ["O", "2i", 0.2795, 0.8048, 0.141]], "relaxed_in": "r²SCAN+rVV10", "before_relaxation": {"source": "a measured one from the Crystallography Open Database", "space_group": "P-1", "cell": {"a": 7.338, "b": 7.824, "c": 11.964, "alpha": 94.63, "beta": 93.56, "gamma": 115.03}, "sites": [["C", "2i", 0.0121, 0.2387, 0.4721], ["C", "2i", 0.1906, 0.1563, 0.138], ["C", "2i", 0.1923, 0.1558, 0.2526], ["C", "2i", 0.2067, 0.3182, 0.321], ["C", "2i", 0.2127, 0.3182, 0.0909], ["C", "2i", 0.2279, 0.4792, 0.2725], ["C", "2i", 0.2346, 0.4851, 0.1551], ["C", "2i", 0.2441, 0.4564, 0.9204], ["C", "2i", 0.2483, 0.4304, 0.8044], ["C", "2i", 0.2624, 0.6518, 0.0982], ["C", "2i", 0.2698, 0.6287, 0.976], ["C", "2i", 0.2811, 0.5809, 0.7443], ["C", "2i", 0.3012, 0.779, 0.9114], ["C", "2i", 0.3081, 0.7549, 0.7975], ["C", "2i", 0.4309, 0.747, 0.4011], ["H", "2i", 0.0228, 0.2385, 0.5524], ["H", "2i", 0.0575, 0.6865, 0.5481], ["H", "2i", 0.062, 0.8891, 0.5637], ["H", "2i", 0.1747, 0.048, 0.0923], ["H", "2i", 0.2079, 0.9346, 0.2635], ["H", "2i", 0.2292, 0.3134, 0.7683], ["H", "2i", 0.2852, 0.5657, 0.6667], ["H", "2i", 0.3173, 0.8959, 0.9463], ["H", "2i", 0.3311, 0.8558, 0.7556], ["H", "2i", 0.423, 0.8461, 0.4504], ["H", "2i", 0.4721, 0.1977, 0.6511], ["H", "2i", 0.4722, 0.6694, 0.4449], ["O", "2i", 0.1824, 0.0073, 0.306], ["O", "2i", 0.208, 0.3174, 0.4361], ["O", "2i", 0.2133, 0.3023, 0.976], ["O", "2i", 0.2371, 0.6327, 0.3403], ["O", "2i", 0.2828, 0.8054, 0.1463]]}}, "values": {"formation_energy_eV_per_atom": -0.262, "energy_above_hull_meV_per_atom": 258, "cohesive_energy_eV_per_atom": 5.2, "band_gap_eV": 2.53, "gap_is_direct": false, "least_direct_gap_eV": 2.57, "density_g_per_cm3": 1.57, "volume_Å3_per_atom": 8.99, "magnetic_order": "none", "covalent_groups_of_non_metals_per_formula_unit": {"C15H12O5": 1}, "dimensions_of_bonding": 0, "is_polar": false, "nearest_neighbours_Å": {"H–O": 0.99, "C–H": 1.08, "C–O": 1.25, "C–C": 1.38}, "neighbours": {"C1 and C15": "3 H at 1.09 to 1.10 Å and 1 O at 1.43 Å", "C2, C9, C12, C13 and C14": "1 H at 1.08 to 1.09 Å and 2 C at 1.38 to 1.40 Å (C–C–C 119 to 121°)", "C3, C4, C5, C6, C8 and C10": "1 O at 1.25 to 1.37 Å and 2 C at 1.38 to 1.46 Å", "C7 and C11": "3 C at 1.40 to 1.46 Å", "H1, H2, H3, H4, H6, H7, H8, H9, H10, H11 and H12": "1 C at 1.08 to 1.10 Å", "H5": "1 O at 0.99 Å, facing 1 O at 1.66 Å (O–H···O 164°)", "O1": "1 H at 0.99 Å and 1 C at 1.33 Å", "O2, O3 and O4": "2 C at 1.36 to 1.43 Å (113 to 120° apart)", "O5": "1 C at 1.25 Å"}, "lowest_mixture_of_other_formulas": [{"formula": "H2O", "space_group": "R-3", "share_of_atoms": 0.469, "formation_energy_eV_per_atom": -1.067, "structure_is_from": "the Materials Project"}, {"formula": "C", "share_of_atoms": 0.453}, {"formula": "CH4", "space_group": "I-43m", "share_of_atoms": 0.078, "formation_energy_eV_per_atom": -0.258, "structure_is_from": "the Materials Project"}], "energy_above_that_mixture_meV_per_atom": 258}, "measured": ["Measured at an unlisted temperature: a = 7.338 Å, b = 7.824 Å, c = 11.964 Å, α = 94.63°, β = 93.56° and γ = 115.03° (Xiong et al., Acta Crystallographica E, 2011; COD 2230944). The relaxed volume is 6.8% smaller. In the measured cell, the relaxed fractional coordinates put every atom but H within 0.30 Å of its measured place, and every H within 0.49 Å. A measured place of H is often rough, above all where it was found with X-rays, which hardly see H and put it too near the atom that it is bonded to."], "notes_on_the_results": {"notes": ["DFT reaches this structure both by itself and after a learned potential has taken the relaxation's first steps. No distortion of lower symmetry was looked for, except any that an order of spins or orbitals brings, so the crystal may be unstable against one.", "Its volume ends 7% smaller than in the measured structure from which it began. The calculation leaves out thermal and zero-point expansion.", "The strongest bonds, judged by their lengths, form separate C₁₅H₁₂O₅ groups, and the shortest contact between those is H–O at 1.66 Å. Between atoms other than H it is O–O at 2.63 Å.", "No moments survive from a start with parallel spins.", "The band gap is indirect, from the zone-boundary point k = (−0.5, 0.5, 0.5) to the zone-boundary point k = (0, 0, 0.5). The least direct gap lies at a point near k = (0.09, −0.08, 0.38). Here k is in the reciprocal axes of the conventional cell."]}, "run_times": {"relaxation_and_ground_state": ["The learned potential PET-MAD, first guess at the structure, which DFT may not use (64 atoms): 44 s on 4 vCPUs (AMD EPYC).", "r²SCAN+rVV10 single point, 2 runs (64 atoms, 18 k-points, spin-polarised): 14 to 21 s each on 16 vCPUs.", "r²SCAN+rVV10 relaxation, 4 runs (64 atoms): from 11 s (18 k-points, 2 steps) to 57 s (18 k-points, 16 steps) on 16 vCPUs, summing to 1.9 min.", "r²SCAN+rVV10 single point with band energies, 3 runs (64 atoms, 18 k-points): from 9 s (bands at 15 k-points) to 22 s (bands at 89 k-points) on 16 vCPUs (AMD EPYC), summing to 43 s.", "Together these used 54 vCPU-minutes."]}}